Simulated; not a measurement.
{"formula": "Na2CuHgCl6", "space_group": "P1", "property": "Bader charges", "method": {"name": "r²SCAN+U+rVV10 (U = 3 eV on Cu), with Bader's analysis of the density", "program": "our DFT code", "known_error": "In our tests on over 100 crystals, our DFT code's and VASP's mean charges of an element differed by 0.01 e in the median, and by about 0.3 e at most, in perchlorates, where our DFT code's match a calculation with all the electrons."}, "notes": ["Sites are numbered by element in the order of the structure's list, and are given only where an element's atoms differ by 0.05 e or more.", "A Bader charge is not an oxidation state: in a salt it's usually smaller, and in an alloy it also counts how the atoms share the space.", "Our own script averages the atoms' charges, and gives any maximum of the density on a bond between two like atoms of a non-metal or metalloid to those atoms.", "The values leave out spin–orbit coupling.", "The remaining notes are on the crystal's structure and ground state.", "In our tests on five chlorides and bromides, the gap in r²SCAN with a U was up to 1.5 eV too narrow.", "r²SCAN+U+rVV10 can choose the wrong magnetic order, or give one to a crystal that really has none."], "structure": {"cell": {"a": 6.52, "b": 6.71, "c": 6.947, "alpha": 66.34, "beta": 63.98, "gamma": 63.95}, "sites": [["Na", "1a", 0, 0, 0], ["Na", "1a", 0.4654, 0.5222, 0.5268], ["Cu", "1a", 0.6787, 0.6825, 0.9426], ["Hg", "1a", 0.1876, 0.2014, 0.4152], ["Cl", "1a", 0.3215, 0.6038, 0.1646], ["Cl", "1a", 0.4063, 0.096, 0.6633], ["Cl", "1a", 0.5908, 0.8951, 0.1778], ["Cl", "1a", 0.767, 0.4398, 0.7423], ["Cl", "1a", 0.916, 0.2932, 0.226], ["Cl", "1a", 1.0149, 0.7896, 0.7192]], "relaxed_in": "r²SCAN+U+rVV10 (U = 3 eV on Cu)", "starting_structure": "a calculated one from the Alexandria database"}, "values": {"mean_charges_e": {"Na": 0.88, "Cu": 1.01, "Hg": 0.92, "Cl": -0.62}, "charges_of_unlike_sites_e": {"Cl1": -0.64, "Cl2": -0.56, "Cl3": -0.64, "Cl4": -0.65, "Cl5": -0.56, "Cl6": -0.66}, "mean_basin_volumes_Å3": {"Na": 9.3, "Cu": 11.4, "Hg": 21.2, "Cl": 30.7}}, "ground_state": {"method": "r²SCAN+U+rVV10", "program": "our DFT code", "energy_above_hull_meV_per_atom": 39, "magnetic_order": "antiferromagnetic"}, "run_times": {"this_property": ["Our DFT code, r²SCAN+U+rVV10 single point with Bader charges (20 atoms, 90 k-points, spin-polarised): 1.7 min on 16 vCPUs (Intel Xeon)."]}}